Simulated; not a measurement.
{"formula": "SrCuGe2", "space_group": "Cmcm", "property": "electric field gradients and quadrupole couplings", "method": {"name": "r²SCAN", "program": "dft", "known_error": "In our tests on 74 crystals, 83 quadrupole couplings of various elements lay typically 10% from the measured ones, and within 25% four times in five, though small ones can be far off."}, "notes": ["The gradients are for atoms at rest. Vzz is the tensor's principal value of largest size. A coupling is the size of eQVzz/h, for the isotope's tabulated quadrupole moment Q (Stone, IAEA, INDC(NDS)-0833, 2021). A site's number counts its element's sites in the structure's order."], "caution": "Some of these results are doubtful; see the notes after them.", "values": {"sites": {"Sr": {"Vzz_1e21_V_per_m2": -1.95, "asymmetry": 0.5, "isotope": "87Sr", "quadrupole_coupling_size_MHz": 14.4, "highest_NQR_line_MHz": 2.35}, "Cu": {"Vzz_1e21_V_per_m2": -1.69, "asymmetry": 0.9, "Vzz_axis": "along b (towards a neighbouring Ge)", "isotope": "63Cu", "quadrupole_coupling_size_MHz": 9.01, "highest_NQR_line_MHz": 5.08}, "Ge1": {"Vzz_1e21_V_per_m2": 6.45, "asymmetry": 0.09, "isotope": "73Ge", "quadrupole_coupling_size_MHz": 30.6, "highest_NQR_line_MHz": 5.09}, "Ge2": {"Vzz_1e21_V_per_m2": -13.2, "asymmetry": 0.56, "isotope": "73Ge", "quadrupole_coupling_size_MHz": 62.5, "highest_NQR_line_MHz": 10.2}}}, "structure": {"cell": {"a": 4.441, "b": 17.873, "c": 4.163}, "sites": [["Sr", "4c", 0, 0.107, 0.25], ["Cu", "4c", 0, 0.3237, 0.25], ["Ge", "4c", 0, 0.4603, 0.25], ["Ge", "4c", 0, 0.7507, 0.25]], "relaxed_in": "r²SCAN", "starting_structure": "a calculated one from the Open Quantum Materials Database"}, "ground_state": {"method": "r²SCAN", "program": "dft", "energy_above_hull_meV_per_atom": 17, "magnetic_order": "none"}, "notes_on_the_results": {"notes": ["At Cu, a coarser mesh of k-points changes the gradient by 6%.", "By Löwdin's projections, Cu's d orbitals hold 9.69 electrons, and dxy + dx²−y² − (dxz + dyz)/2 − dz² is −0.01, with z along the axis of Vzz. These counts move charge from anions to cations, so they compare only between sites with like neighbours, and to about 0.03 electron. A positive imbalance makes Vzz more positive, but uneven p orbitals, which aren't counted, often outweigh it.", "At Sr, Ge1 and Ge2, a coarser mesh of k-points may change the gradient by up to a quarter, or by 0.04 × 10²¹ V/m² where it is small.", "Where the asymmetry is near 1, Vzz's sign and axis say little."]}, "run_times": {"this_property": ["r²SCAN single point with electric field gradients, 2 runs (8 atoms): 14 s (1,152 k-points) and 24 s (2,560 k-points) on 16 vCPUs (AMD EPYC).", "r²SCAN single point (8 atoms, 512 k-points): 37 s on 4 vCPUs (AMD EPYC).", "Together these used 13 vCPU-minutes."]}}